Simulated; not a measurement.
{"fragment": "C2H2", "formula": "C2H2", "face": "NiSi(111)", "about": "Part of a network of reactions for the thermal atomic layer deposition of NiSi on itself. The slab was cut from the crystal at rev-vdW-DF2's lattice (a = 5.156, b = 3.364, c = 5.600 Å), and is 8.2 Å thick, with its lowest 57% of atoms held and Ni and Si outermost. In rev-vdW-DF2 it had the lowest surface energy, by only 1 to 3%, of 39 endings of 9 low-index faces that aren't polar, each in its smallest cell, at chemical potentials midway between those of the film's equilibria with its two neighbouring solids. In rev-vdW-DF2's tests of this slab with Cl, CO and an adatom, a finer k-mesh than the energies' moved an energy of adsorption by up to 0.01 eV (0.8%), a wider cell (where the site was the same) by 0.009 eV (0.7%), and more held layers by 0.03 eV (2.3%), where the percentages are of those energies' mean size.", "method": "Plane-wave PAW DFT. rev-vdW-DF2 made the structures and vibrations, from starts that learned potentials proposed, and r²SCAN+rVV10, optB88-vdW and RPBE are single points on those structures. optB88-vdW is close kin to rev-vdW-DF2, so their agreement shows little, and RPBE has no dispersion, so it binds large fragments too weakly. A star marks what is adsorbed. Each fragment is alone in its cell on a clean face, where a film that grows is crowded and rough. Energies are electronic, with no zero-point energy unless they say so. The slab is Ni42Si48, with its lowest 51 atoms held, in a cell of 1.16 nm² by 25 Å, with a dipole correction. Its k-mesh is 2×2 shifted for structures and 3×3 shifted for energies, which are extrapolated from a Gaussian smearing of 0.2 eV. Each energy had a search for lower electronic states. rev-vdW-DF2's also tested for a magnet, and the other methods have spin only where it found one. Free molecules and solids were relaxed in rev-vdW-DF2 too, in cells and meshes of their own, and each method has one cutoff for them and the slab. Atoms count as bonded within 1.22 times the sum of their covalent radii plus 0.1 Å, and hollows of different stacking aren't told apart. Wavenumbers are with the slab held still, so by the reduced mass the stretch of a bond to one of its atoms is too low, by up to about half where that atom is much the lighter.", "search": "The learned potential PET-MAD relaxed 40 starts, which were made by docking it at random sites. It then tried 16 changes to the lowest. Another learned potential relaxed 96 more starts. DFT relaxed 5 of the proposed structures.", "known_errors": ["Against 9 binding energies of H, O and small molecules on Ru, Rh and Ir, derived from measurements, the mean absolute error was 0.33 eV (29% of the mean size) in rev-vdW-DF2, 0.49 (43%) in r²SCAN+rVV10, 0.33 (29%) in optB88-vdW and 0.29 (25%) in RPBE. In rev-vdW-DF2, all of them were too strong. RPBE's error is mostly that of NH₃ and two alkanes, which it binds too weakly or not at all. In rev-vdW-DF2, 7 differences between them of over 0.2 eV (0.61 on average) were 25% off, and 100% had the right sign. So rev-vdW-DF2 missed our pass mark (0.2 eV and 25%, with differences under 50% off and 85% right in sign). Trends between faces are barely tested. No measured case had a halogen, a precursor or a large ligand, or was on Mo or a compound.", "A random 75 early fragments were searched again, about three times as hard and from another seed. In rev-vdW-DF2 that found a state over 0.1 eV lower (3% of a mean formation energy) in 6 of them, by at most 0.8 eV. The larger ones among them had had about 50 to 65 starts on PET-MAD, where later ones have 112."], "adsorption_energy_eV": {"reaction": "C2H2(g) → C2H2*", "rev-vdW-DF2": -2.81, "r²SCAN+rVV10": -3.17, "optB88-vdW": -2.72, "RPBE": -2.24, "range": "0.93 eV, 34% of their mean size (0.45 eV without RPBE)", "signs": "agree"}, "formation_energy_eV": {"reaction": "2 CH4(g) → C2H2* + 3 H2(g)", "rev-vdW-DF2": 1.69, "r²SCAN+rVV10": 1.74, "optB88-vdW": 1.71, "RPBE": 2.3, "range": "0.61 eV, 33% of their mean size (0.05 eV without RPBE)", "signs": "agree"}, "desorption": {"about": "Whole, by detailed balance with an ideal gas, assuming that every collision sticks with no barrier, on 15 sites a nm². It may react sooner. The adsorbate's atoms vibrate harmonically on a rigid slab, with imaginary modes and those under 50 cm⁻¹ raised to that, which understates the entropy of what is loosely bound.", "°C": [200, 300, 400], "rev-vdW-DF2_zero_point_change_on_adsorbing_eV": 0.12, "free_energy_of_adsorption_at_10_Pa_eV": {"rev-vdW-DF2": [-1.51, -1.24, -0.98], "r²SCAN+rVV10": [-1.87, -1.6, -1.34], "optB88-vdW": [-1.41, -1.15, -0.89], "RPBE": [-0.93, -0.67, -0.4]}, "log10_rate_constant_per_s": {"rev-vdW-DF2": [-11.8, -6.8, -3.2], "r²SCAN+rVV10": [-15.7, -9.9, -5.9], "optB88-vdW": [-10.8, -5.9, -2.5], "RPBE": [-5.7, -1.7, 1.1], "range": [10.0, 8.2, 7.0], "range_without_RPBE": [4.9, 4.0, 3.4]}}, "in_rev-vdW-DF2": {"bonded": "C to 1 Ni and 1 Si (×2)", "bonds_to_the_slab_Å": {"C1–Si(s)": [1.87], "C1–Ni(s)": [2.15], "C3–Si(s)": [1.88], "C3–Ni(s)": [2.14]}, "own_bonds_Å": {"C1–H2": 1.1, "C1–C3": 1.4, "C3–H4": 1.1}, "bader_charge_e": -1.45, "bader_charges_e": {"C1": -0.77, "H2": 0.05, "C3": -0.78, "H4": 0.05}, "work_function_eV": {"clean": 4.92, "with_it": 4.6}, "d_band_centre_of_the_bonded_atoms_when_clean_eV": -2.02, "largest_move_of_a_slab_atom_Å": 0.19, "wavenumbers_cm-1": "218 358 376 524 635 738 897 1039 1217 1277 3013 3033", "poses_and_their_eV_above_it_on_the_structures_mesh": [["C to 1 Ni and 1 Si (×2)", 0.0], ["C to 2 Si; C to 1 Ni and 1 Si", 0.05], ["C to 2 Si; C to 1 Ni and 1 Si", 0.18], ["C to 1 Si (×2)", 0.27], ["C to 1 Ni and 1 Si (×2)", 0.29]], "structure_Å": "C1 0.00 0.00 1.39; H2 0.10 -0.73 2.21; C3 0.67 1.23 1.47; H4 1.29 1.44 2.35; Si(s) -0.85 -0.45 -0.22; Ni(s) 1.49 0.11 -0.16; Si(s) 0.72 2.38 -0.01"}, "run_times": ["a search for a fragment's poses with the learned potential PET-MAD (94 atoms): 240 s on 16 vCPUs (AMD EPYC).", "relaxations with a learned potential, and not DFT (94 atoms): 11 s on one shared H100.", "rev-vdW-DF2 relaxation of a slab, 6 runs (90 to 94 atoms): 40 to 115 s each on 16 vCPUs (AMD EPYC).", "rev-vdW-DF2 single point on a slab, with a search for lower electronic states, 4 runs (90 to 94 atoms): 27 to 447 s each on 16 vCPUs (AMD EPYC).", "r²SCAN+rVV10 single point on a slab, with a search for lower electronic states, 2 runs (90 to 94 atoms): 126 to 209 s each on 16 vCPUs (AMD EPYC).", "optB88-vdW single point on a slab, with a search for lower electronic states, 2 runs (90 to 94 atoms): 44 to 79 s each on 16 vCPUs (AMD EPYC).", "RPBE single point on a slab, with a search for lower electronic states, 2 runs (90 to 94 atoms): 29 to 63 s each on 16 vCPUs (AMD EPYC).", "rev-vdW-DF2 force constants of an adsorbate by finite differences in the DFT code (94 atoms): 512 s on 16 vCPUs (AMD EPYC)."]}